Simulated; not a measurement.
{"formula": "Rh6Sn5B2", "space_group": "P-62m", "property": "Mössbauer parameters", "of": {"nucleus": "119Sn"}, "method": {"name": "r²SCAN", "program": "dft", "known_error": "In our tests its isomer shifts missed 27 measured ones by 0.12 mm/s on average, and its splittings were typically a quarter off, and too large for tin(II)."}, "notes": ["The parameters are for atoms at rest. Velocities are for the γ ray of 23.87 keV. The splitting has the sign of eQVzz, for the excited level's tabulated quadrupole moment Q of −132 mb (Stone, IAEA, INDC(NDS)-0833, 2021). A site's number counts its element's sites in the structure's order.", "The isomer shift is against CaSnO₃ or SnO₂, from the density at the nucleus by a straight line that is fitted to the measured shifts of 27 sites. How well it ranks similar crystals hasn't been tested.", "Spin–orbit coupling is left out, which can move the gradients at and beside Sn. In our tests it moved some heavy elements' by next to nothing, and Bi's in Bi₂Se₃ by over half."], "values": {"sites": {"Sn1": {"isomer_shift_mm_per_s": 1.92, "quadrupole_splitting_mm_per_s": -1.02, "Vzz_1e21_V_per_m2": 12.4, "asymmetry": 0, "Vzz_axis": "along c"}, "Sn2": {"isomer_shift_mm_per_s": 1.7, "quadrupole_splitting_mm_per_s": 1.53, "Vzz_1e21_V_per_m2": -17.1, "asymmetry": 0.69, "Vzz_axis": "at right angles to c (towards a neighbouring B)"}}, "mean_isomer_shift_mm_per_s": 1.79}, "structure": {"cell": {"a": 6.603, "c": 5.582}, "sites": [["Rh", "6i", 0.2523, 0, 0.2471], ["Sn", "2c", "1/3", "2/3", 0], ["Sn", "3g", 0.5971, 0, 0.5], ["B", "1a", 0, 0, 0], ["B", "1b", 0, 0, 0.5]], "relaxed_in": "r²SCAN", "starting_structure": "a measured one from the Crystallography Open Database"}, "ground_state": {"method": "r²SCAN", "program": "dft", "energy_above_hull_meV_per_atom": 0, "magnetic_order": "none"}, "notes_on_the_results": {"notes": ["By Löwdin's projections, Sn1's valence shell holds 1.47 s and 2.48 p electrons, of which the p orbital along the axis of Vzz holds 0.74 electrons, and the two across it 0.87 each on average; Sn2's valence shell holds 1.35 s and 2.48 p electrons, of which the p orbital along the axis of Vzz holds 0.92 electrons, and the two across it 0.78 each on average. These counts move charge from anions to cations, so they compare only between sites with like neighbours, and to about 0.03 electron. In our tests an imbalance of under 0.2 electron followed the gradient poorly. In a few test crystals an s electron was worth about +3.6 mm/s of shift, and a p electron −0.4."]}, "run_times": {"this_property": ["r²SCAN single point with electric field gradients (13 atoms, 1,200 k-points): 16 s on 16 vCPUs (AMD EPYC).", "r²SCAN single point with electric field gradients (13 atoms, 576 k-points): 19 s on 4 vCPUs (AMD EPYC).", "r²SCAN single point (13 atoms, 576 k-points): 37 s on 4 vCPUs (Intel Xeon).", "Together these used 8.0 vCPU-minutes."]}}